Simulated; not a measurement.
{"formula": "Ba4PdO", "space_group": "Cmcm", "property": "electric field gradients and quadrupole couplings", "method": {"name": "r²SCAN", "program": "dft", "known_error": "In our tests on 74 crystals, 83 quadrupole couplings of various elements lay typically 10% from the measured ones, and within 25% four times in five, though small ones can be far off."}, "notes": ["The gradients are for atoms at rest. Vzz is the tensor's principal value of largest size. A coupling is the size of eQVzz/h, for the isotope's tabulated quadrupole moment Q (Stone, IAEA, INDC(NDS)-0833, 2021). A site's number counts its element's sites in the structure's order."], "caution": "Some of these results are doubtful; see the notes after them.", "structure": {"cell": {"a": 10.656, "b": 10.743, "c": 9.603}, "sites": [["Ba", "8f", 0, 0.1998, 0.0362], ["Ba", "8g", 0.1959, 0.4702, 0.25], ["Pd", "4c", 0, 0.973, 0.25], ["O", "4c", 0, 0.3443, 0.25]], "relaxed_in": "r²SCAN", "starting_structure": "a calculated one from the Alexandria database"}, "values": {"sites": {"Ba1": {"Vzz_1e21_V_per_m2": -18.8, "asymmetry": 0.2, "isotope": "137Ba", "quadrupole_coupling_size_MHz": 107, "highest_NQR_line_MHz": 53.9}, "Ba2": {"Vzz_1e21_V_per_m2": -21.3, "asymmetry": 0.03, "isotope": "137Ba", "quadrupole_coupling_size_MHz": 122, "highest_NQR_line_MHz": 60.9}, "Pd": {"Vzz_1e21_V_per_m2": null}, "O": {"Vzz_1e21_V_per_m2": 0.65, "asymmetry": 0.21, "Vzz_axis": "along c", "isotope": "17O", "quadrupole_coupling_size_MHz": 0.401, "highest_NQR_line_MHz": 0.119}}}, "ground_state": {"method": "r²SCAN", "program": "dft", "energy_above_hull_meV_per_atom": 67, "magnetic_order": "none"}, "notes_on_the_results": {"notes": ["In 10²¹ V/m², Vzz comes out as −2.04 (asymmetry 0.03) at Pd. That isn't given as a value, since it's what is left of large parts that cancel, on which our codes have disagreed.", "At O, a coarser mesh of k-points changes the gradient by 5%.", "By Löwdin's projections, O's p orbital along the axis of Vzz holds 1.65 electrons, and the two across it 1.66 each on average. These counts move charge from anions to cations, so they compare only between sites with like neighbours, and to about 0.03 electron. In our tests an imbalance of under 0.2 electron followed the gradient poorly.", "At Ba1 and Ba2, a coarser mesh of k-points may change the gradient by up to a quarter, or by 0.04 × 10²¹ V/m² where it is small."]}, "run_times": {"this_property": ["r²SCAN single point with electric field gradients, 2 runs (12 atoms): 13 s (192 k-points) and 21 s (360 k-points) on 16 vCPUs (AMD EPYC).", "r²SCAN single point (12 atoms, 192 k-points): 19 s on 16 vCPUs (AMD EPYC).", "Together these used 14 vCPU-minutes."]}}